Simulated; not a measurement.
{"material": "amorphous SiO₂/largely crystalline HfO₂ with an oxide layer of 50% Bi and 50% Ge", "family": "dipole layers between amorphous silica and largely crystalline hafnia", "design": {"dopant": "Ge", "codopant": "Bi", "share": 50}, "added_cations_1e14_per_cm2": {"Bi": 3.63, "Ge": 3.63}, "method": "Learned potentials made this structure. NEP89 quenched the two films, and PET-MAD relaxed them, and then, with every mass set to 25 u, melted the middle of the stack at 5000 K, held it at 3200 K for 4.5 ps, cooled it to 1400 K in 9 ps and then to 100 K, and relaxed it. r²SCAN at 500 eV (PAW, Γ point, dipole correction) then relaxed it for up to 12 steps, towards 0.12 eV/Å. Atoms tagged 0 stayed where the potentials put them, and those tagged 2 moved as one body. The undoped stacks' and crystalline oxides' values were calculated beforehand in the DFT code, with the same PAW files. A threshold shift is the vacuum step of a blank, which is the same stack with a layer of HfO₂, less this stack's.", "check_against_measurements": "This method missed its check: for six elements, differences between mean shifts were 0.32 V off, where 0.25 was allowed and predicting no change gives 0.44. That supports a large change's direction, and not its size. The other quantities are unchecked. No measured shift was compared for Bi. No measured shift was compared for Ge.", "limits": "There is no silicon channel, gate metal or fixed charge, and the layer was put at the interface by hand. The potentials have no explicit long-range electrostatics. PET-MAD's energies favour large dipoles more than r²SCAN's do, so it probably exaggerates differences between layers. The slab's free faces can set its gap. The melt's height is fixed by an assumed volume for each oxide, which the added thickness mostly repeats.", "note": "This is one small glass. Its step scatters from glass to glass by 0.6 to 1.2 V, depending on the layer, so only the mean of many is a prediction. A state's shares are as the DFT code divides it among the atoms, and another division would give other shares.", "zero_of_the_shifts": "The blank only adds HfO₂ to HfO₂, which should shift nothing, yet its vacuum step lies 0.26 ± 0.05 V from that of the stack with no layer, for an unknown cause. So the zero of these shifts is unsure by about that much, and those from the blank were mostly more negative than the measured ones.", "threshold_shift_of_all_cells_V": {"mean": -0.493, "standard_error": 0.067, "cells": 128, "mean_from_the_stack_with_no_layer": -0.228}, "r2SCAN": {"vacuum_step_hafnia_less_silica_eV": 0.087, "slab_gap_eV": 2.031, "highest_filled_state_shares": {"Si": 0.0, "O": 0.96, "Hf": 0.04, "Ge": 0.0, "Bi": 0.0}, "lowest_empty_state_shares": {"Si": 0.04, "O": 0.43, "Hf": 0.0, "Ge": 0.0, "Bi": 0.53}, "threshold_shift_V": -1.614, "largest_force_left_eV_per_angstrom": 0.085, "dopants": {"Bi": {"effective_coordination_number": 3.81, "oxygen_bond_angstrom": 2.197, "share_of_its_oxygens_on_Si": 0.33, "share_of_its_oxygens_on_Hf": 0.6}, "Ge": {"effective_coordination_number": 3.98, "oxygen_bond_angstrom": 1.746, "share_of_its_oxygens_on_Si": 0.29, "share_of_its_oxygens_on_Hf": 0.57}}, "Si_O_Si_bridges": 43, "oxygens_on_one_Si": 10, "O_O_bonds": 0}, "structure_from_the_learned_potentials": {"cell_angstrom": [10.5, 10.5, 30.0], "elements": "Si Si O O Si O Si O Si Si O O O O O O Si O O Si O O Si O O O O O Si O O O O Si O O Si Si O O Si O Si Si O O Si Si O O O O O O Si O O O O O O O Si O O Si O Si Si O O Si O O O Hf Hf O Hf Hf O Hf Hf O O O O O O Hf O O O O O O O O O Hf Hf O O O Hf Hf O O O Hf O O O O Hf O Hf O O Hf Hf O Hf Hf Hf Hf O O O O O Hf O Hf O O O O O Hf O O O Hf O O Ge O Ge O O Ge Bi O O O O O O O Bi O Bi O Ge Bi", "tags": "1010111100011110001000011011000000011001111000111010100111000110000100011122122211121221221112212221211211121222212111221211212111222211212111221111111111111111111111", "positions_angstrom": [[0.096, 3.89, 12.025], [3.743, 7.962, 6.417], [10.334, 10.376, 13.276], [6.683, 7.696, 8.312], [8.754, 6.123, 11.802], [1.222, 7.723, 9.788], [6.398, 0.142, 12.491], [2.712, 5.61, 9.467], [7.82, 4.75, 7.47], [2.595, 2.684, 7.746], [5.491, 1.182, 6.583], [4.395, 1.465, 15.539], [3.522, 6.1, 12.146], [5.538, 0.771, 18.794], [6.32, 10.306, 10.881], [7.615, 5.301, 8.988], [2.109, 6.927, 8.726], [10.08, 1.79, 8.583], [5.824, 6.796, 10.672], [6.416, 6.373, 9.196], [4.412, 10.348, 8.545], [3.906, 3.559, 8.066], [4.159, 0.345, 7.009], [7.56, 5.05, 11.706], [4.044, 8.584, 11.34], [9.396, 4.462, 7.307], [3.93, 3.957, 13.623], [3.988, 0.774, 10.753], [6.806, 7.455, 6.7], [1.114, 6.364, 7.594], [6.284, 1.548, 9.08], [2.072, 2.208, 9.183], [2.573, 7.153, 5.565], [4.028, 4.717, 9.187], [5.128, 5.672, 8.534], [0.06, 3.546, 10.443], [10.125, 8.052, 9.841], [6.64, 1.864, 7.514], [7.368, 5.939, 6.445], [1.676, 3.925, 12.462], [8.333, 2.362, 13.697], [10.1, 5.382, 12.302], [0.552, 10.274, 11.863], [9.496, 8.738, 6.772], [3.752, 9.564, 6.117], [1.523, 3.654, 7.073], [3.696, 10.088, 11.84], [0.577, 2.158, 9.786], [4.588, 4.037, 10.543], [0.493, 5.216, 5.377], [5.536, 7.292, 13.178], [6.892, 3.44, 7.237], [9.643, 2.836, 12.843], [9.544, 8.254, 8.333], [1.056, 6.641, 6.002], [9.16, 6.903, 10.432], [10.196, 9.282, 10.902], [2.146, 10.022, 12.259], [3.296, 7.754, 7.981], [2.926, 1.389, 6.856], [8.011, 1.134, 7.117], [7.524, 3.648, 14.301], [2.774, 4.993, 13.108], [10.473, 7.84, 5.82], [5.292, 7.533, 6.084], [9.605, 1.288, 7.089], [10.063, 10.273, 6.707], [5.274, 0.484, 9.772], [0.107, 3.94, 6.369], [7.954, 8.522, 6.23], [10.096, 2.412, 5.98], [4.705, 7.181, 11.796], [3.286, 9.714, 20.436], [8.96, 6.084, 19.652], [1.97, 4.077, 22.806], [8.69, 0.576, 24.188], [7.067, 9.566, 19.275], [4.689, 7.582, 22.612], [3.443, 0.578, 24.197], [6.104, 2.328, 23.087], [7.245, 9.619, 13.384], [5.944, 7.589, 16.761], [1.919, 9.455, 19.02], [9.941, 4.08, 22.602], [0.608, 7.996, 18.746], [9.94, 0.579, 22.606], [4.739, 2.331, 24.564], [6.648, 9.558, 17.302], [4.689, 0.582, 22.61], [0.857, 5.828, 23.088], [0.213, 2.288, 20.958], [5.853, 9.425, 20.875], [0.409, 3.444, 18.529], [9.938, 7.579, 22.603], [1.97, 7.58, 22.807], [8.159, 3.776, 19.944], [9.988, 2.331, 24.562], [7.548, 9.329, 24.611], [7.547, 5.824, 24.617], [4.73, 0.08, 16.884], [6.104, 9.328, 23.09], [5.623, 3.973, 18.98], [3.248, 8.004, 18.326], [2.297, 2.328, 24.623], [10.157, 7.517, 20.364], [9.93, 0.467, 20.469], [7.196, 5.698, 17.249], [2.298, 9.329, 24.622], [0.703, 9.399, 20.931], [3.442, 7.578, 24.199], [7.219, 0.578, 22.796], [4.689, 4.086, 22.612], [1.969, 0.578, 22.809], [8.225, 0.821, 19.424], [0.856, 2.328, 23.091], [6.072, 2.052, 20.973], [8.088, 4.336, 16.146], [6.036, 5.996, 20.96], [9.988, 9.324, 24.562], [8.693, 7.575, 24.189], [6.968, 2.38, 19.129], [7.546, 2.326, 24.611], [4.442, 0.864, 20.589], [7.073, 5.559, 19.341], [0.856, 9.327, 23.091], [10.152, 4.132, 20.255], [7.22, 4.078, 22.797], [3.322, 5.462, 19.279], [0.595, 0.568, 18.804], [1.098, 0.926, 15.865], [7.216, 7.576, 22.804], [3.442, 4.078, 24.198], [9.988, 5.826, 24.559], [8.692, 4.076, 24.187], [0.679, 5.777, 20.943], [8.48, 7.291, 12.872], [4.739, 5.829, 24.574], [2.948, 0.297, 17.805], [2.296, 5.829, 24.618], [1.535, 2.064, 17.611], [8.74, 9.004, 20.181], [7.715, 2.864, 17.304], [4.741, 9.331, 24.568], [6.102, 5.826, 23.095], [1.955, 5.75, 14.288], [7.177, 1.592, 12.713], [3.874, 3.773, 19.197], [4.516, 6.154, 16.755], [7.096, 7.899, 13.684], [4.809, 0.052, 12.982], [3.371, 2.522, 20.321], [3.104, 6.369, 17.716], [5.854, 3.852, 12.197], [3.229, 3.086, 17.751], [0.596, 1.148, 11.029], [6.32, 7.553, 18.862], [8.726, 1.456, 14.951], [7.294, 7.45, 15.307], [1.563, 5.958, 17.048], [9.918, 4.881, 15.681], [9.93, 10.328, 15.298], [4.601, 8.873, 15.989], [2.778, 1.992, 14.398], [1.694, 3.325, 15.725], [1.143, 4.999, 15.673], [4.503, 7.567, 20.438]]}, "structure_after_r2SCAN": {"cell_angstrom": [10.5, 10.5, 30.0], "elements": "Si Si O O Si O Si O Si Si O O O O O O Si O O Si O O Si O O O O O Si O O O O Si O O Si Si O O Si O Si Si O O Si Si O O O O O O Si O O O O O O O Si O O Si O Si Si O O Si O O O Hf Hf O Hf Hf O Hf Hf O O O O O O Hf O O O O O O O O O Hf Hf O O O Hf Hf O O O Hf O O O O Hf O Hf O O Hf Hf O Hf Hf Hf Hf O O O O O Hf O Hf O O O O O Hf O O O Hf O O Ge O Ge O O Ge Bi O O O O O O O Bi O Bi O Ge Bi", "tags": "1010111100011110001000011011000000011001111000111010100111000110000100011122122211121221221112212221211211121222212111221211212111222211212111221111111111111111111111", "positions_angstrom": [[0.142, 3.95, 12.036], [3.743, 7.962, 6.417], [10.364, 10.387, 13.307], [6.683, 7.696, 8.312], [8.776, 6.182, 11.812], [1.232, 7.744, 9.776], [6.406, 0.228, 12.542], [2.71, 5.609, 9.458], [7.82, 4.75, 7.47], [2.595, 2.684, 7.746], [5.491, 1.182, 6.583], [4.616, 1.555, 15.6], [3.547, 6.17, 12.142], [5.889, 0.897, 18.915], [6.327, 10.388, 10.928], [7.615, 5.301, 8.988], [2.109, 6.927, 8.726], [10.08, 1.79, 8.583], [5.83, 6.833, 10.661], [6.416, 6.373, 9.196], [4.412, 10.348, 8.545], [3.906, 3.559, 8.066], [4.159, 0.345, 7.009], [7.569, 5.128, 11.721], [4.116, 8.654, 11.395], [9.396, 4.462, 7.307], [4.016, 4.036, 13.602], [3.981, 0.805, 10.74], [6.806, 7.455, 6.7], [1.114, 6.364, 7.594], [6.284, 1.548, 9.08], [2.072, 2.208, 9.183], [2.573, 7.153, 5.565], [4.028, 4.717, 9.187], [5.128, 5.672, 8.534], [0.092, 3.574, 10.453], [10.137, 8.081, 9.846], [6.64, 1.864, 7.514], [7.368, 5.939, 6.445], [1.722, 4.0, 12.471], [8.404, 2.442, 13.753], [10.125, 5.44, 12.297], [0.561, 10.303, 11.881], [9.496, 8.738, 6.772], [3.752, 9.564, 6.117], [1.523, 3.654, 7.073], [3.71, 10.151, 11.865], [0.576, 2.174, 9.796], [4.608, 4.061, 10.549], [0.493, 5.216, 5.377], [5.601, 7.293, 13.192], [6.892, 3.44, 7.237], [9.695, 2.901, 12.862], [9.544, 8.254, 8.333], [1.056, 6.641, 6.002], [9.175, 6.93, 10.423], [10.215, 9.312, 10.9], [2.158, 10.063, 12.254], [3.296, 7.754, 7.981], [2.926, 1.389, 6.856], [8.011, 1.134, 7.117], [7.631, 3.745, 14.355], [2.83, 5.052, 13.117], [10.473, 7.84, 5.82], [5.292, 7.533, 6.084], [9.605, 1.288, 7.089], [10.063, 10.273, 6.707], [5.273, 0.498, 9.785], [0.107, 3.94, 6.369], [7.954, 8.522, 6.23], [10.096, 2.412, 5.98], [4.75, 7.23, 11.818], [3.666, 9.868, 20.53], [9.311, 6.24, 19.839], [2.374, 4.233, 22.965], [9.094, 0.732, 24.347], [7.435, 9.706, 19.4], [5.092, 7.738, 22.771], [3.847, 0.734, 24.356], [6.508, 2.484, 23.246], [7.212, 9.671, 13.426], [6.235, 7.722, 16.907], [2.27, 9.585, 19.153], [10.344, 4.237, 22.76], [0.958, 8.124, 18.902], [10.343, 0.735, 22.764], [5.143, 2.488, 24.723], [7.009, 9.673, 17.407], [5.093, 0.738, 22.768], [1.26, 5.984, 23.246], [0.58, 2.438, 21.107], [6.231, 9.566, 21.01], [0.808, 3.579, 18.694], [10.342, 7.736, 22.761], [2.373, 7.736, 22.966], [8.542, 3.912, 20.027], [10.391, 2.487, 24.72], [7.951, 9.485, 24.77], [7.95, 5.98, 24.775], [5.048, 0.234, 16.998], [6.508, 9.484, 23.248], [5.97, 4.115, 19.118], [3.583, 8.106, 18.455], [2.7, 2.485, 24.782], [10.521, 7.665, 20.536], [10.297, 0.619, 20.625], [7.532, 5.852, 17.383], [2.701, 9.485, 24.781], [1.081, 9.553, 21.074], [3.845, 7.735, 24.358], [7.622, 0.734, 22.955], [5.093, 4.242, 22.771], [2.373, 0.735, 22.968], [8.594, 0.965, 19.554], [1.26, 2.484, 23.25], [6.469, 2.192, 21.108], [8.269, 4.459, 16.208], [6.423, 6.157, 21.1], [10.392, 9.481, 24.721], [9.097, 7.731, 24.347], [7.331, 2.519, 19.275], [7.95, 2.482, 24.769], [4.84, 0.994, 20.757], [7.444, 5.704, 19.476], [1.259, 9.484, 23.249], [10.525, 4.283, 20.425], [7.623, 4.235, 22.956], [3.597, 5.535, 19.383], [0.946, 0.709, 18.949], [1.297, 1.051, 15.926], [7.62, 7.732, 22.963], [3.845, 4.234, 24.357], [10.392, 5.982, 24.718], [9.096, 4.232, 24.345], [1.055, 5.93, 21.094], [8.506, 7.383, 12.843], [5.142, 5.985, 24.732], [3.245, 0.392, 17.854], [2.7, 5.985, 24.777], [1.856, 2.186, 17.74], [9.1, 9.152, 20.319], [7.97, 2.996, 17.373], [5.144, 9.487, 24.727], [6.506, 5.982, 23.254], [2.055, 5.795, 14.329], [7.218, 1.658, 12.794], [4.225, 3.879, 19.304], [4.821, 6.265, 16.894], [7.138, 7.947, 13.716], [4.802, 0.178, 13.003], [3.76, 2.64, 20.457], [3.399, 6.476, 17.849], [5.886, 3.901, 12.222], [3.59, 3.144, 17.872], [0.58, 1.173, 11.042], [6.648, 7.697, 19.0], [8.858, 1.543, 14.991], [7.432, 7.486, 15.322], [1.868, 6.126, 17.093], [10.143, 4.925, 15.817], [10.11, 10.445, 15.369], [4.915, 9.021, 16.122], [2.948, 2.046, 14.518], [1.992, 3.441, 15.877], [1.368, 5.09, 15.802], [4.875, 7.696, 20.607]]}, "run_times": ["melt and quench of 2 cells with the learned potential PET-MAD, 64 runs (166 atoms): 2,166 to 7,622 s each on 4 vCPUs (AMD EPYC, Intel Xeon).", "r²SCAN relaxation, 128 runs (166 atoms): 136 to 1,329 s each on 16 vCPUs (AMD EPYC, Intel Xeon).", "HSE06 single point, 4 runs (166 atoms): 404 to 640 s each on 16 vCPUs (AMD EPYC, Intel Xeon)."]}